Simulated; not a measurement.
{"title": "On fluorinated bixbyite Y₂O₃(111), with 3.1 F per nm², one Y atom takes 1 acac in exchange for the surface's halide", "sort": "ligand exchange", "process": "A model of a step in thermal atomic layer etching. Materials and reagents are varied systematically, so this pair needn't be a known or workable etch.", "surface": "fluorinated bixbyite Y₂O₃(111), with 3.1 F per nm². The reacting atom is one of the top Y atoms, chosen for its bonds to F. It starts with 3 O and 3 F as neighbours, of which no F is terminal.", "notation": "Each energy is that of its equation's right side less the left, so it's negative where energy is released. What isn't in square brackets is a gas. acac is acetylacetonate.", "series": [{"series": "On fluorides and fluorinated surfaces, a metal atom takes 1 acac in exchange for the surface's halide", "what_changes": "the surface", "here": "fluorinated bixbyite Y₂O₃(111), with 3.1 F per nm²"}, {"series": "On fluorinated bixbyite Y₂O₃(111), with 3.1 F per nm², one Y atom takes 1 of an anionic ligand in exchange for the surface's halide", "what_changes": "the ligand", "here": "acac"}, {"series": "On fluorinated bixbyite Y₂O₃(111), with 3.1 F per nm², one Y atom takes one acac after another", "what_changes": "their number", "here": 1}], "method": {"slab": "The slab was cut from the bulk crystal, with 3 trilayers, of which the lowest is held. Some of the top layer's O were each exchanged for two F, at places that were sought with the learned potential PET-MAD and ranked in r²SCAN+rVV10. Its back has the same ending, which is held too. For this record DFT relaxed all but the 43 held atoms of the slab's 126 (Y₄₈O₆₆F₁₂), in a periodic cell of 14.97 by 14.97 Å at 120° (1.94 nm²) that is 27.5 Å high.", "dft": "Plane-wave PAW DFT in our DFT code, with a cutoff of 570 eV (around which the plane waves fade out), the Γ point alone, Gaussian smearing of 0.02 eV and a dipole correction. Each gas is one molecule in a box, at the same cutoff. Structures were converged on r²SCAN+rVV10's own forces, to 0.03 eV/Å unless a doubt says otherwise, by our optimiser, in which a learned potential only chooses the next point. Each energy is then a single point with a search for lower electronic states, magnetic ones included. The values in HSE06-D3(BJ), rev-vdW-DF2, RPBE and ωB97M-V are such single points on r²SCAN+rVV10's structures, and not those methods' own minima or saddles. RPBE has no dispersion term, so can put a state that dispersion binds, as it does a large adsorbed molecule, far too high.", "search": "Each changed surface was searched with the potential PET-MAD-S 1.6, learned from r²SCAN without spin, with D3(BJ) added, in 144 to 528 relaxations from random starts, short hot dynamics, ligands placed anew and hops of anions. Only forms in which every ligand is whole and bonded to the reacting atom, and no other metal atom has moved by over 1.6 Å, were counted. Those counts include a deeper search, from new starts and with more moves of anions, for the surface without its Y atom and 3 F. The vacancy was also searched without the limit on moves, which found nothing over 0.1 eV below the given form. More starts were then made from these states' forms and their relatives' (with other ligands, or more or fewer, on this slab or a like one), and most were first relaxed and ranked with a second learned potential. Such a start led DFT to the given form of [the surface with 1 acac on its Y atom and 1 F fewer] and [the surface without its Y atom and 3 F]. This record's counts and times leave out that ranking, and the starts that weren't kept. Molecules' shapes and spins were searched with the learned potential OrbMol-v2. DFT relaxed the lowest one or few of each, and its own lowest is given. A lower form may exist."}, "known_errors": ["This sort missed our check against the temperatures at which chlorosilanes and TiCl₄ begin to etch fluoride powders, which tests only an order. Over 17 cases, the energy of an atom's whole removal from one flat face in r²SCAN+rVV10 put 28 of 38 like pairs (74%) in the measured order, where the mark was 75% and chance gives 50%. Those cases rest on seven slabs, and no other ligand or sort of surface was tested.", "A search with twice the effort and another seed led DFT to a form of one of the changed surfaces over 0.1 eV lower in 11 of 46 repeated cases (by up to 1.33 eV). Those repeats were made without any deeper search. On halides, slabs with 1.5 to 2.1 times the atoms changed 12 cases' energies by 0.076 eV on average (2.1% of their mean size), and by at most 0.22. VASP, on the same structures and where it found the same total moments, changed 26 cases' energies by 0.035 eV on average (1.3% of their mean size), and by at most 0.18. A finer k-mesh changed 24 cases' energies by 0.007 eV on average (0.2% of their mean size), and by at most 0.08.", "With two or more ligands on the atom, one search alone can miss a far lower form. ", "Molecules and crystals passed our check of the changes between like cases, against measured or tabulated enthalpies, which include the vibrations that these energies lack. r²SCAN+rVV10's mean errors, with their shares of the enthalpies' mean size, were 0.17 eV (5%) for 19 sublimations of halides, 0.10 eV (9%) for 13 gaseous dimers and adducts, 0.31 eV (33%) for 9 gas reactions that each exchange two to four F for Cl (half of it from InF₃ alone) and 0.33 eV (35%) for 4 reactions that form gaseous acetylacetonates. In the first two groups its values mostly lie above the enthalpies. On r²SCAN+rVV10's structures the four shares were 4, 8, 50 and 52% in HSE06-D3(BJ); 11, 10, 39 and 46% in rev-vdW-DF2; 43, 42, 41 and 53% in RPBE; 4, 5, 35 and 24% in ωB97M-V.", "Energies are electronic ones, extrapolated to no smearing, with no zero-point, thermal or entropy terms and no spin–orbit coupling. They hold for this slab and coverage, and the slab's size wasn't varied for this case.", "These are differences between minima. No barrier was calculated, nor any decomposition of the ligands, and each gas is the one written molecule, though some would condense or form larger ones."], "values": [{"quantity": "energy to take up the last ligand from its acid", "definition": "[the starting surface] + Hacac → [the surface with 1 acac on its Y atom and 1 F fewer] + HF", "eV": {"r²SCAN+rVV10": 0.06, "HSE06-D3(BJ)": -0.2, "rev-vdW-DF2": 0.12, "RPBE": 0.82, "ωB97M-V": -0.05}, "agreement": "The 4 methods with dispersion disagree on the sign, and span 0.32 eV. RPBE, without dispersion, has the same sign as r²SCAN+rVV10."}, {"quantity": "energy for the atom to leave with its ligands", "definition": "[the surface with 1 acac on its Y atom and 1 F fewer] → [the surface without its Y atom and 3 F] + YF₂(acac)", "eV": {"r²SCAN+rVV10": 7.69, "HSE06-D3(BJ)": 7.66, "rev-vdW-DF2": 6.8, "RPBE": 4.41, "ωB97M-V": 8.01}, "agreement": "The 4 methods with dispersion agree on the sign, and span 1.21 eV, or 16% of r²SCAN+rVV10's value. RPBE, without dispersion, has the same sign as r²SCAN+rVV10."}, {"quantity": "energy for the atom to leave as its plain halide", "definition": "[the starting surface] → [the surface without its Y atom and 3 F] + YF₃", "eV": {"r²SCAN+rVV10": 8.57, "HSE06-D3(BJ)": 8.31, "rev-vdW-DF2": 7.67, "RPBE": 5.84, "ωB97M-V": 8.84}, "agreement": "The 4 methods with dispersion agree on the sign, and span 1.17 eV, or 14% of r²SCAN+rVV10's value. RPBE, without dispersion, has the same sign as r²SCAN+rVV10."}, {"quantity": "energy of the whole removal from this site", "definition": "[the starting surface] + Hacac → [the surface without its Y atom and 3 F] + YF₂(acac) + HF", "eV": {"r²SCAN+rVV10": 7.75, "HSE06-D3(BJ)": 7.45, "rev-vdW-DF2": 6.92, "RPBE": 5.23, "ωB97M-V": 7.96}, "agreement": "The 4 methods with dispersion agree on the sign, and span 1.04 eV, or 13% of r²SCAN+rVV10's value. RPBE, without dispersion, has the same sign as r²SCAN+rVV10."}, {"quantity": "energy to take up the last ligand from another reagent", "definition": "[the starting surface] + Sn(acac)₂ → [the surface with 1 acac on its Y atom and 1 F fewer] + SnF(acac)", "eV": {"r²SCAN+rVV10": -0.17, "HSE06-D3(BJ)": -0.43, "rev-vdW-DF2": -0.14, "RPBE": 0.25, "ωB97M-V": -0.2}, "agreement": "The 4 methods with dispersion agree on the sign, and span 0.29 eV, or 171% of r²SCAN+rVV10's value. RPBE, without dispersion, has the opposite sign to r²SCAN+rVV10."}, {"quantity": "energy of the whole removal from this site by that reagent", "definition": "[the starting surface] + Sn(acac)₂ → [the surface without its Y atom and 3 F] + YF₂(acac) + SnF(acac)", "eV": {"r²SCAN+rVV10": 7.52, "HSE06-D3(BJ)": 7.22, "rev-vdW-DF2": 6.66, "RPBE": 4.66, "ωB97M-V": 7.81}, "agreement": "The 4 methods with dispersion agree on the sign, and span 1.15 eV, or 15% of r²SCAN+rVV10's value. RPBE, without dispersion, has the same sign as r²SCAN+rVV10."}], "notes": ["With 1 acac, 1 of the surface's own F has gone to a new site, and that state's energy includes this, on which the methods can differ much."], "states": {"about": "All of these are r²SCAN+rVV10's, unless a key names another method. An atom's number is its place in the cell, and a bonded neighbour is any atom within about 1.3 times the sum of the covalent radii. A slab's gap and edges are those of the whole thin slab at its k-points, surface states and underside included, so they aren't the material's own. Where a molecule has no bound empty level, its LUMO is a state of its box. The dipole is the whole cell's, and is positive where its positive end is on top. Numbers differ from state to state. Positions are those of the reacting atom, its ligands and their bonded neighbours, or of the atoms around a vacancy, with the vacuum along +z.", "each": [{"state": "the starting surface", "formula": "Y₄₈O₆₆F₁₂", "bonded_neighbours_Å": {"Y102": "O86 2.19, O85 2.19, O84 2.19, F121 2.33, F123 2.33, F122 2.33"}, "bonds_that_tie_it_to_the_surface_Å": {"Y102": [2.19, 2.19, 2.19, 2.33, 2.33, 2.33]}, "bader_charges_e": {"Y102": 2.26}, "gap_eV": {"r²SCAN+rVV10": 4.25, "HSE06-D3(BJ)": 5.17}, "band_edges_from_the_vacuum_eV": {"r²SCAN+rVV10": {"highest_filled": -6.06, "lowest_empty": -1.8}, "HSE06-D3(BJ)": {"highest_filled": -6.75, "lowest_empty": -1.59}}, "dipole_e_Å": 0.07, "positions_Å": "O84 9.13 14.06 12.33; O85 7.61 10.98 12.33; O86 5.71 13.84 12.33; Y102 7.48 12.96 13.26; F121 7.43 14.99 14.40; F122 9.27 11.99 14.40; F123 5.75 11.90 14.40"}, {"state": "the surface with 1 acac on its Y atom and 1 F fewer", "formula": "Y₄₈C₅H₇O₆₈F₁₁", "other_starts_relaxed_by_dft_lie_higher_by_eV": [0.23, 0.28, 0.37, 0.38], "bonded_neighbours_Å": {"Y102": "O85 2.15, O84 2.17, O86 2.18, O132 2.54, F122 2.32, F121 2.33"}, "bonds_that_tie_it_to_the_surface_Å": {"Y102": [2.15, 2.17, 2.18, 2.32, 2.33]}, "ligands'_bonds_to_metal_atoms_Å": ["acac: O126–Y111 2.32, O132–Y101 2.66, O132–Y102 2.54, O132–Y111 2.50"], "rise_from_its_starting_place_Å": 0.0, "bader_charges_e": {"Y102": 2.23, "O126": -1.29, "O132": -1.33, "sum over the ligands": -0.83}, "gap_eV": {"r²SCAN+rVV10": 2.69, "HSE06-D3(BJ)": 3.74}, "band_edges_from_the_vacuum_eV": {"r²SCAN+rVV10": {"highest_filled": -5.6, "lowest_empty": -2.91}, "HSE06-D3(BJ)": {"highest_filled": -6.29, "lowest_empty": -2.55}}, "dipole_e_Å": 0.56, "positions_Å": "O84 9.10 14.01 12.32; O85 7.59 10.98 12.33; O86 5.75 13.88 12.36; Y101 5.72 16.21 13.17; Y102 7.48 12.91 13.26; Y111 9.46 15.94 13.44; F121 9.27 11.97 14.41; F122 5.74 11.89 14.42; O126 9.21 17.38 15.24; C127 8.54 17.37 16.31; C128 8.71 18.54 17.23; C129 7.64 16.34 16.69; C130 7.19 15.26 15.95; C131 6.16 14.35 16.55; O132 7.53 15.00 14.71; H133 9.78 18.74 17.36; H134 8.24 18.40 18.20; H135 8.28 19.43 16.75; H136 7.20 16.44 17.67; H137 6.05 14.51 17.62; H138 6.42 13.31 16.35; H139 5.20 14.55 16.05"}, {"state": "Hacac", "formula": "C₅H₈O₂", "bonded_neighbours_Å": {"H1": "O8 1.03"}, "bader_charges_e": {"H1": 0.65, "O8": -1.2}}, {"state": "HF", "formula": "HF", "bonded_neighbours_Å": {"H1": "F2 0.92"}, "bader_charges_e": {"H1": 0.72, "F2": -0.72}}, {"state": "the surface without its Y atom and 3 F", "formula": "Y₄₇O₆₆F₉", "other_starts_relaxed_by_dft_lie_higher_by_eV": [0.17, 0.38, 0.61], "bonded_neighbours_Å": {"O85": "Y109 2.07, Y61 2.15, Y99 2.30", "O84": "Y110 2.07, Y59 2.15, Y100 2.30", "O86": "Y108 2.07, Y60 2.15, Y101 2.31", "F121": "Y109 2.23, Y100 2.24", "F122": "Y108 2.23, Y99 2.24", "F120": "Y110 2.23, Y101 2.24", "Y110": "O84 2.07, O117 2.23, O88 2.24, O92 2.28, F120 2.23", "Y108": "O86 2.07, O119 2.23, O89 2.23, O90 2.28, F122 2.23"}, "gap_eV": {"r²SCAN+rVV10": 3.64, "HSE06-D3(BJ)": 4.48}, "dipole_e_Å": 0.29, "positions_Å": "O84 9.35 14.15 12.23; O85 7.58 10.74 12.23; O86 5.52 13.98 12.23; Y108 4.05 13.18 13.46; Y110 9.39 15.81 13.46; F120 7.50 15.48 14.60; F121 9.66 11.68 14.60; F122 5.29 11.71 14.60"}, {"state": "YF₂(acac)", "formula": "YC₅H₇O₂F₂", "bonded_neighbours_Å": {"Y1": "F3 2.00, F2 2.00, O10 2.20, O4 2.20"}, "bader_charges_e": {"Y1": 2.3, "F2": -0.78, "F3": -0.78, "O4": -1.28, "O10": -1.28}, "homo_lumo_gap_eV": {"r²SCAN+rVV10": 3.74, "HSE06-D3(BJ)": 4.56}, "positions_Å": "Y1 10.35 11.42 8.16; F2 11.13 12.78 9.41; F3 10.06 11.97 6.26; O4 11.24 9.42 8.37; C5 10.79 8.30 8.79; C6 11.76 7.15 8.76; C7 9.49 8.10 9.27; C8 8.50 9.08 9.36; C9 7.14 8.73 9.90; O10 8.66 10.30 9.01; H11 11.32 6.22 9.11; H12 12.63 7.40 9.37; H13 12.12 7.02 7.74; H14 9.23 7.10 9.60; H15 7.06 7.68 10.17; H16 6.39 8.97 9.14; H17 6.93 9.35 10.77"}, {"state": "YF₃", "formula": "YF₃", "bonded_neighbours_Å": {"Y1": "F2 1.99, F4 1.99, F3 1.99"}, "bader_charges_e": {"Y1": 2.32, "F4": -0.77}}, {"state": "Sn(acac)₂", "formula": "SnC₁₀H₁₄O₄", "bonded_neighbours_Å": {"Sn1": "O8 2.15, O22 2.15, O2 2.26, O16 2.26"}, "bader_charges_e": {"Sn1": 1.45, "O22": -1.25}}, {"state": "SnF(acac)", "formula": "SnC₅H₇O₂F", "bonded_neighbours_Å": {"Sn1": "F2 1.96, O9 2.13, O3 2.13"}, "bader_charges_e": {"Sn1": 1.44, "F2": -0.76, "O9": -1.25}}]}, "run_times": ["r²SCAN+rVV10 relaxation in our DFT code, with the learned potential PET-MAD choosing the steps, 12 runs (122 to 139 atoms): 54 to 157 s each on 16 vCPUs (AMD EPYC, AMD EPYC 9755, Intel Xeon).", "r²SCAN+rVV10 single point in our DFT code, with a search for lower electronic states, 12 runs (122 to 139 atoms): 121 to 940 s each on 16 vCPUs (AMD EPYC, AMD EPYC 9755, Intel Xeon).", "search for low forms with the learned potential PET-MAD and D3(BJ), 5 runs (122 to 139 atoms): 1,302 to 2,881 s each on 16 vCPUs (AMD EPYC, Intel Xeon).", "search for low forms with the learned potential PET-MAD and D3(BJ) (126 atoms): 2,419 s on 32 vCPUs (AMD EPYC).", "rev-vdW-DF2 single point in our DFT code, with a search for lower electronic states, 3 runs (122 to 139 atoms): 57 to 209 s each on 16 vCPUs (AMD EPYC, AMD EPYC 9755).", "RPBE single point in our DFT code, with a search for lower electronic states, 3 runs (122 to 139 atoms): 89 to 137 s each on 16 vCPUs (AMD EPYC 9755, Intel Xeon).", "HSE06-D3(BJ) single point in our DFT code, with a search for lower electronic states (126 atoms): 28 s on one H200.", "ωB97M-V single point in our DFT code, with a search for lower electronic states (126 atoms): 46 s on one H200.", "HSE06-D3(BJ) single point in our DFT code, with a search for lower electronic states, 2 runs (122 to 139 atoms): 22 to 28 s each on one H100.", "ωB97M-V single point in our DFT code, with a search for lower electronic states, 2 runs (122 to 139 atoms): 58 to 79 s each on one H100.", "search for a molecule's low forms with the learned potential OrbMol-v2, 6 runs (2 to 29 atoms): 13 to 932 s each on 8 vCPUs (AMD EPYC, Intel Xeon).", "r²SCAN+rVV10 relaxation of a molecule in our DFT code, with the learned potential OrbMol-v2 choosing the steps, 6 runs (2 to 29 atoms): 12 to 823 s each on 16 vCPUs (AMD EPYC, Intel Xeon).", "r²SCAN+rVV10 single point of a molecule in our DFT code, with a search for lower electronic states, 4 runs (2 to 16 atoms): 32 to 53 s each on 8 vCPUs (AMD EPYC).", "rev-vdW-DF2 single point of a molecule in our DFT code, with a search for lower electronic states, 4 runs (2 to 16 atoms): 18 to 34 s each on 8 vCPUs (AMD EPYC).", "RPBE single point of a molecule in our DFT code, with a search for lower electronic states, 4 runs (2 to 16 atoms): 9 to 20 s each on 8 vCPUs (AMD EPYC).", "HSE06-D3(BJ) single point of a molecule in our DFT code, with a search for lower electronic states, 3 runs (15 to 29 atoms): 13 to 19 s each on one H200.", "ωB97M-V single point of a molecule in our DFT code, with a search for lower electronic states, 3 runs (15 to 29 atoms): 21 to 29 s each on one H200.", "HSE06-D3(BJ) single point of a molecule in our DFT code, with a search for lower electronic states, 2 runs (2 to 4 atoms): 19 to 25 s each on 8 vCPUs (AMD EPYC).", "ωB97M-V single point of a molecule in our DFT code, with a search for lower electronic states, 2 runs (2 to 4 atoms): 66 to 103 s each on 8 vCPUs (AMD EPYC).", "r²SCAN+rVV10 single point of a molecule in our DFT code, with a search for lower electronic states, 2 runs (17 to 29 atoms): 47 to 74 s each on 16 vCPUs (AMD EPYC).", "rev-vdW-DF2 single point of a molecule in our DFT code, with a search for lower electronic states, 2 runs (17 to 29 atoms): 32 to 38 s each on 16 vCPUs (AMD EPYC, Intel Xeon).", "RPBE single point of a molecule in our DFT code, with a search for lower electronic states, 2 runs (17 to 29 atoms): 17 to 32 s each on 16 vCPUs (AMD EPYC).", "HSE06-D3(BJ) single point of a molecule in our DFT code, with a search for lower electronic states (17 atoms): 62 s on 16 vCPUs (Intel Xeon).", "ωB97M-V single point of a molecule in our DFT code, with a search for lower electronic states (17 atoms): 295 s on 16 vCPUs (Intel Xeon)."]}